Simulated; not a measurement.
{"formula": "Gd", "space_group": "P6_3/mmc", "property": "the elastic constants, and the bulk, shear and Young's moduli", "method": {"name": "small strains, starting from the crystal as relaxed in vdW-DF2", "program": "VASP 6.6.1", "run_in": "vdW-DF2", "as_run": ["VASP strained the relaxed crystal, in vdW-DF2."], "in_general": "The cell is strained slightly along each independent direction, its atoms are relaxed, and the elastic constants are read from the stresses, in the ground state's own method and magnetic order. The moduli are Hill's means for a dense polycrystal at 0 K. They say how a perfect crystal gives at first, and nothing of when it yields or breaks. Our DFT code, VASP or ABINIT gives the forces and stresses, and our own scripts fit the constants to them. Outside our DFT code they also relax the atoms, and they correct VASP's stress for its cutoff."}, "notes": ["VASP strained the relaxed crystal, in vdW-DF2."], "values": {"bulk_modulus_in_GPa": 34, "shear_modulus_in_GPa": 20, "Young's_modulus_in_GPa": 50}, "structure": {"cell": {"a": 3.697, "c": 5.901}, "sites": [["Gd", "2c", "1/3", "2/3", 0.25]], "relaxed_in": "vdW-DF2", "starting_structure": "a measured one from the Crystallography Open Database"}, "notes_on_the_results": {"notes": ["Elastic constants in GPa (atoms relaxed under strains of about 2%, x along a and y in the plane of a and b): C₁₁ = 62.4, C₁₂ = 22.9, C₁₃ = 16.5, C₃₃ = 66.9, C₄₄ = 18.0.", "A polycrystal, by Hill's mean: bulk modulus 33.7 GPa, shear modulus 20.0 GPa, Young's modulus 50.2 GPa, Poisson's ratio 0.25."]}, "run_times": {"this_calculation": ["The learned potential PET-OMat, finite-difference Hessian to precondition DFT's relaxation, 5 runs (2 atoms): 1 to 12 s each on 4 vCPUs (AMD EPYC), summing to 26 s.", "VASP, vdW-DF2 relaxation in a fixed cell for the elastic constants, 5 runs (2 atoms, 6,776 k-points, spin-polarised): from 4.0 min (1 step) to 51 min (3 steps) on 16 vCPUs, summing to 1.7 h.", "Together these used 27 vCPU-hours."]}}